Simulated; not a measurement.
{"series": "Competing phases: rutile TiO₂ with 1 M for Ti and 2 Sb for Ti in 8 formula units, in the lowest arrangement found, stress-free", "what_changes": "M", "about": "These values are gathered from the members' own records, and the series may have further members that aren't given here. A pair of members is compared in the methods that have both. The methods disagree on it if two put it in opposite orders, each by more than any stated margin, and it's otherwise too close to tell if one is within that margin. Signs are counted likewise. A percentage is null where the mean size is within the margin. Agreement between methods doesn't show that they're right.", "quantities": [{"quantity": "the anatase phase's energy over the rutile one's, in meV per formula unit", "methods_and_checks": ["DFT in VASP at 0 K, in small ordered cells, from structures that the learned potential PET-MAD proposed. Each functional has its own relaxations, but for HSE06, which is on the r²SCAN+rVV10 structures. Of the checks against measurements that bear on such cells, r²SCAN+rVV10 passed none and missed 1, as the members' records say. A doped cell is one arrangement in one shape of cell, either of which can decide the sign of a change. Every method here puts undoped anatase, brookite and α-PbO₂-type TiO₂ below rutile, though all three are measured to lie above it."], "members": [{"member": "Be", "note": "As the cell repeats, its added Be and Sb atoms form an endless network of sites under 4.7 Å apart. The rutile cell is partly rebuilt, since its framework has 1 bond that the ideal phase lacks.", "r²SCAN+rVV10": 122.1, "PBEsol": 73.5, "LDA": 104.8, "HSE06": 48.3}, {"member": "Mg", "note": "As the cell repeats, its added Sb and Mg atoms form an endless network of sites under 4.7 Å apart.", "r²SCAN+rVV10": 106.5, "PBEsol": 40.0, "LDA": 75.5, "HSE06": 21.0}, {"member": "Zn", "note": "As the cell repeats, its added Sb and Zn atoms form an endless network of sites under 4.7 Å apart.", "r²SCAN+rVV10": 109.7, "PBEsol": 42.3, "LDA": 79.0, "HSE06": 20.2}], "agreement": {"margin": 1.5, "all methods": {"on_each_member's_sign": {"agree": 3, "disagree": 0}, "on_each_pair's_order": {"agree": 2, "disagree": 0, "too_close_to_tell": 1}}, "PBEsol against r²SCAN+rVV10": {"on_each_member's_sign": {"agree": 3, "disagree": 0}, "on_each_pair's_order": {"agree": 3, "disagree": 0}, "mean_difference": -60.8, "mean_absolute_difference_as_percent_of_the_mean_size": 53.9, "mean_absolute_difference_in_changes_between_members_as_percent_of_their_mean_size": 120.5}, "LDA against r²SCAN+rVV10": {"on_each_member's_sign": {"agree": 3, "disagree": 0}, "on_each_pair's_order": {"agree": 3, "disagree": 0}, "mean_difference": -26.3, "mean_absolute_difference_as_percent_of_the_mean_size": 23.4, "mean_absolute_difference_in_changes_between_members_as_percent_of_their_mean_size": 87.8}, "HSE06 against r²SCAN+rVV10": {"on_each_member's_sign": {"agree": 3, "disagree": 0}, "on_each_pair's_order": {"agree": 2, "disagree": 0, "too_close_to_tell": 1}, "mean_difference": -82.9, "mean_absolute_difference_as_percent_of_the_mean_size": 73.5, "mean_absolute_difference_in_changes_between_members_as_percent_of_their_mean_size": 100.6}}}, {"quantity": "the α-PbO₂-type phase's energy over the rutile one's, in meV per formula unit", "methods_and_checks": ["DFT in VASP at 0 K, in small ordered cells, from structures that the learned potential PET-MAD proposed. Each functional has its own relaxations, but for HSE06, which is on the r²SCAN+rVV10 structures. Of the checks against measurements that bear on such cells, r²SCAN+rVV10 passed none and missed 1, as the members' records say. A doped cell is one arrangement in one shape of cell, either of which can decide the sign of a change. Every method here puts undoped anatase, brookite and α-PbO₂-type TiO₂ below rutile, though all three are measured to lie above it."], "members": [{"member": "Be", "note": "As the cell repeats, its added Be and Sb atoms form an endless network of sites under 4.7 Å apart. The rutile cell is partly rebuilt, since its framework has 1 bond that the ideal phase lacks. The α-PbO₂-type cell is partly rebuilt, since its framework has 1 bond that the ideal phase lacks.", "r²SCAN+rVV10": -0.2, "PBEsol": 6.7, "LDA": -5.3, "HSE06": 23.6}, {"member": "Mg", "note": "As the cell repeats, its added Sb and Mg atoms form an endless network of sites under 4.7 Å apart.", "r²SCAN+rVV10": -6.5, "PBEsol": -7.4, "LDA": -15.0, "HSE06": 12.1}, {"member": "Zn", "note": "As the cell repeats, its added Sb and Zn atoms form an endless network of sites under 4.7 Å apart.", "r²SCAN+rVV10": -21.6, "PBEsol": -20.3, "LDA": -28.9, "HSE06": -1.0}], "agreement": {"margin": 1.5, "all methods": {"on_each_member's_sign": {"agree": 0, "disagree": 2, "too_close_to_tell": 1}, "on_each_pair's_order": {"agree": 3, "disagree": 0}}, "PBEsol against r²SCAN+rVV10": {"on_each_member's_sign": {"agree": 2, "disagree": 0, "too_close_to_tell": 1}, "on_each_pair's_order": {"agree": 3, "disagree": 0}, "mean_difference": 2.43, "mean_absolute_difference_as_percent_of_the_mean_size": 32.2, "mean_absolute_difference_in_changes_between_members_as_percent_of_their_mean_size": 36.4}, "LDA against r²SCAN+rVV10": {"on_each_member's_sign": {"agree": 2, "disagree": 0, "too_close_to_tell": 1}, "on_each_pair's_order": {"agree": 3, "disagree": 0}, "mean_difference": -6.97, "mean_absolute_difference_as_percent_of_the_mean_size": 73.9, "mean_absolute_difference_in_changes_between_members_as_percent_of_their_mean_size": 15.9}, "HSE06 against r²SCAN+rVV10": {"on_each_member's_sign": {"agree": 0, "disagree": 1, "too_close_to_tell": 2}, "on_each_pair's_order": {"agree": 3, "disagree": 0}, "mean_difference": 21.0, "mean_absolute_difference_as_percent_of_the_mean_size": 222.6, "mean_absolute_difference_in_changes_between_members_as_percent_of_their_mean_size": 24.3}}}]}